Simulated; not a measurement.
{"formula": "C18H10Cl2N2O", "space_group": "P-1", "property": "band gap", "method": {"name": "HSE06, without phonons or spin–orbit coupling, but for the values that name the coupling", "program": "dft", "known_error": ""}, "notes": ["Coordinates of k are in the reciprocal axes of the conventional cell."], "caution": "The crystal's structure or ground state is in some doubt; see the notes after the results.", "structure": {"cell": {"a": 6.376, "b": 10.223, "c": 12.476, "alpha": 94.28, "beta": 101.48, "gamma": 109.09}, "sites": [["C", "2i", -0.0357, 0.0221, 0.1178], ["C", "2i", 0.0088, 0.8102, 0.3495], ["C", "2i", 0.0051, 0.2486, 0.4641], ["C", "2i", 0.0906, 0.2346, 0.8607], ["C", "2i", 0.1097, 0.16, 0.7576], ["C", "2i", 0.0464, 0.9242, 0.1726], ["C", "2i", 0.0939, 0.1931, 0.5545], ["C", "2i", 0.0965, 0.2565, 0.3722], ["C", "2i", 0.2341, 0.3917, 0.0359], ["C", "2i", 0.2667, 0.2917, 0.9651], ["C", "2i", 0.274, 0.1446, 0.551], ["C", "2i", 0.2763, 0.2083, 0.3693], ["C", "2i", 0.2903, 0.963, 0.2031], ["C", "2i", 0.3633, 0.1513, 0.4579], ["C", "2i", 0.3827, 0.4485, 0.1384], ["C", "2i", 0.4529, 0.2488, 0.9984], ["C", "2i", 0.3987, 0.6956, 0.8986], ["C", "2i", 0.4327, 0.5961, 0.8284], ["H", "2i", 0.0261, 0.7084, 0.1571], ["H", "2i", 0.0302, 0.3013, 0.3031], ["H", "2i", 0.1333, 0.7133, 0.5315], ["H", "2i", 0.0882, 0.4241, 0.0115], ["H", "2i", 0.2607, 0.1323, 0.7615], ["H", "2i", 0.3454, 0.1006, 0.6193], ["H", "2i", 0.2569, 0.731, 0.8724], ["H", "2i", 0.3504, 0.2166, 0.298], ["H", "2i", 0.4841, 0.1712, 0.9458], ["H", "2i", 0.5024, 0.1134, 0.4552], ["O", "2i", 0.1847, 0.7855, 0.3525], ["N", "2i", 0.1086, 0.9013, 0.9263], ["N", "2i", 0.4868, -0.0044, 0.221], ["Cl", "2i", 0.246, 0.5286, 0.7008], ["Cl", "2i", 0.3355, 0.5724, 0.2228]], "relaxed_in": "r²SCAN+rVV10", "starting_structure": "a measured one from the Crystallography Open Database"}, "values": {"band_gap_eV": 3.88, "gap_type": "direct", "valence_top_at": "zone-boundary point k = (0, 0.5, 0)", "conduction_bottom_at": "zone-boundary point k = (0, 0.5, 0)", "least_direct_gap_eV": 3.88, "band_gap_with_spin_orbit_eV": 3.88}, "ground_state": {"method": "r²SCAN+rVV10", "program": "dft", "energy_above_hull_meV_per_atom": 393, "band_gap_eV": 3.07, "magnetic_order": "none"}, "notes_on_the_results": {"notes": ["Spin–orbit coupling doesn't change the gap in r²SCAN on this structure, and so is taken not to change HSE06's.", "The remaining notes are on the crystal's structure and ground state.", "The crystal's relaxation moved far from the starting structure.", "Its volume ends 7% smaller and its cell's a ends 6% shorter than in the measured structure from which it began. The calculation leaves out thermal and zero-point expansion."]}, "run_times": {"this_property": ["HSE06 single point with band energies (66 atoms, 8 k-points, bands at 5 k-points): 19 s on 32 vCPUs (AMD EPYC).", "r²SCAN single point, 2 runs (66 atoms): 9 s (18 k-points) and 35 s (60 k-points) on 16 vCPUs.", "r²SCAN single point with band energies, 3 runs (66 atoms, 18 k-points): from 21 s (bands at 15 k-points) to 44 s (bands at 90 k-points) on 16 vCPUs, summing to 87 s.", "r²SCAN+SOC single point with band energies (66 atoms, 18 k-points, with a search for the band edges over many further k-points): 51 s on 16 vCPUs (Intel Xeon).", "Together these used 59 vCPU-minutes.", "Of these, the runs added for a study of the band edges with spin–orbit coupling (methods run: r²SCAN, r²SCAN+SOC) used 49 vCPU-minutes.", "A calculation may also rest on runs that weren't added for it."]}}